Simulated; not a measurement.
{"formula": "NiPt12O16", "space_group": "P-1", "property": "Bader charges", "method": {"name": "r²SCAN+U (U = 2.4 eV on Ni), with Bader's analysis of the density", "program": "our DFT code", "known_error": "In our tests on over 100 crystals, our DFT code's and VASP's mean charges of an element differed by 0.01 e in the median, and by about 0.3 e at most, in perchlorates, where our DFT code's match a calculation with all the electrons."}, "notes": ["Sites are numbered by element in the order of the structure's list, and are given only where an element's atoms differ by 0.05 e or more.", "A Bader charge is not an oxidation state: in a salt it's usually smaller, and in an alloy it also counts how the atoms share the space.", "Our own script averages the atoms' charges, and gives any maximum of the density on a bond between two like atoms of a non-metal or metalloid to those atoms.", "Electrons between the atoms, as in an electride, count as an atom's unless the density has a maximum there.", "The values leave out spin–orbit coupling.", "The remaining notes are on the crystal's structure and ground state.", "r²SCAN+U can choose the wrong magnetic order, or give one to a crystal that really has none.", "With a U, an order of the d orbitals can distort a crystal far more than it really does."], "caution": "The crystal's structure or ground state is in some doubt; see the notes after the results.", "structure": {"cell": {"a": 5.609, "b": 5.639, "c": 11.213, "alpha": 89.55, "beta": 89.46, "gamma": 89.49}, "sites": [["Ni", "1a", 0, 0, 0], ["Pt", "2i", 0.0041, 0.4998, 0.6256], ["Pt", "2i", 0.0108, 0.5145, 0.1251], ["Pt", "2i", 0.2459, 0.9981, 0.7512], ["Pt", "2i", 0.253, 0.0144, 0.2567], ["Pt", "2i", 0.4917, 0.7493, 0.9954], ["Pt", "2i", 0.495, 0.7494, 0.4968], ["O", "2i", 0.2049, 0.7656, 0.8871], ["O", "2i", 0.228, 0.2208, 0.8953], ["O", "2i", 0.2277, 0.7978, 0.1156], ["O", "2i", 0.2405, 0.7526, 0.3757], ["O", "2i", 0.2433, 0.2461, 0.3867], ["O", "2i", 0.2498, 0.753, 0.6255], ["O", "2i", 0.2695, 0.2637, 0.6355], ["O", "2i", 0.2804, 0.2857, 0.1413]], "relaxed_in": "r²SCAN+U (U = 2.4 eV on Ni)", "starting_structure": "a calculated one from the Alexandria database"}, "values": {"mean_charges_e": {"Ni": 1.31, "Pt": 1.11, "O": -0.91}, "charges_of_unlike_sites_e": {"Pt1": 1.16, "Pt2": 1.06, "Pt3": 1.09, "Pt4": 1.12, "Pt5": 1.04, "Pt6": 1.18, "O1": -0.94, "O2": -0.95, "O3": -0.95, "O4": -0.89, "O5": -0.88, "O6": -0.89, "O7": -0.88, "O8": -0.91}, "mean_basin_volumes_Å3": {"Ni": 8.8, "Pt": 15.0, "O": 10.3}}, "ground_state": {"method": "r²SCAN+U", "program": "our DFT code", "energy_above_hull_meV_per_atom": 0, "magnetic_order": "ferromagnetic", "kind_of_order_is_decided_in_this_method": false}, "notes_on_the_results": {"notes": ["The remaining notes are on the crystal's structure and ground state.", "The crystal's relaxation moved far from the starting structure.", "The crystal's relaxation began in space group Pmmm with 29 atoms in the primitive cell, and didn't keep that symmetry.", "The magnetic order is undecided, since the lowest states are too close to rank with confidence.", "The crystal comes out as a metal with its U, which suits insulators: a U favours moments, and an order of charges or orbitals that would open a gap can be missed."]}, "run_times": {"this_property": ["Our DFT code, r²SCAN+U single point with Bader charges (29 atoms, 288 k-points, spin-polarised): 8.6 min on 16 vCPUs (Intel Xeon)."]}}